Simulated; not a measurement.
{"formula": "GaAs", "space_group": "F-43m", "property": "point defect", "of": {"defect": "Be on Ga's site"}, "method": {"name": "DD-RSH-CAM supercell at one k-point, with the atoms relaxed from where r²SCAN left them after a search in PBEsol, and corrected for its size, with r²SCAN's changes of energy in a larger supercell of 128 atoms", "program": "VASP 6.6.1, with our DFT code for the band gap and the permittivities, and pydefect 0.10.1 for the correction", "known_error": "Four deep acceptors' levels were 0.4 to 1.2 eV deeper than measured; those tests had no larger supercell and no relaxation in the hybrid. This method failed a later check on impurities of many sorts, though it would have passed without the cases in Ge. It missed 6 of 24 measured levels, and we allowed at most a fifth. With each missed one put at a band edge, it was off by 19% of the gap on average, and a guess of mid-gap by 28%. That leaves out 82 more, which it hadn't settled or hadn't been run for. Of the 17 in hosts other than Ge it missed 3, and was off by 14%, against that guess's 25%."}, "notes": ["Charges from +1 to −1 were calculated, in a supercell of 54 atoms whose images lie 12.0 Å apart. There, at one mean-value k-point, away from Γ, VASP relaxed six defect structures with PBEsol, and then, with r²SCAN, the best at each charge that the defect held. A relaxation stops, often at its first step in the second functional, once it is predicted to gain under 4 meV more in the first or 8 meV in the second, and that gain is counted. One that runs out of steps may have up to 50 meV left. The size correction (after Kumagai and Oba) uses a static permittivity of 13.6.", "Only the nearest neighbours are listed, so longer bonds may be left out.", "A shallow level's depth isn't the hybrid's own, since the model takes its mass and permittivity from the study in r²SCAN."], "caution": "Some of these results are doubtful; see the notes after them.", "values": {"host_band_gap_eV": 1.53, "stable_charges": [0, -1], "transition_levels": [{"charges": "0/-1", "above_valence_band_eV": 0.03, "below_conduction_band_eV": 1.5, "kind": "shallow acceptor"}]}, "measured": ["Measured on GaAs (zincblende, F-43m): defect level above the valence band 0.028 eV (for Be, acceptor, Ga site).", "Measured on GaAs (zincblende, F-43m): defect level above the valence band 0.03 eV (for Be, acceptor).", "Measured on GaAs (F-43m): defect level above the valence band 0.028 eV (for Be, shallow acceptor).", "Measured on GaAs (zincblende, F-43m): defect level above the valence band 0.028 eV (for Be, acceptor)."], "structure": {"cell": {"a": 5.666}, "sites": [["Ga", "4a", 0, 0, 0], ["As", "4c", 0.25, 0.25, 0.25]], "relaxed_in": "r²SCAN", "starting_structure": "a measured one from the Crystallography Open Database"}, "ground_state": {"method": "r²SCAN", "program": "our DFT code", "energy_above_hull_meV_per_atom": 0, "magnetic_order": "none"}, "notes_on_the_results": {"notes": ["VASP then relaxed the perfect cell and two of the defect's structures in DD-RSH-CAM, on the same lattice. The perfect cell's atoms hardly moved. The valence-band top is the perfect cell's highest level, moved by r²SCAN's step from its k-point to the true top, and the gap of 1.5 eV is DD-RSH-CAM's by our DFT code. DD-RSH-CAM's share of exact exchange falls from 100% at short range to 9% at long range, which is the inverse of the crystal's electronic permittivity, and is half way between at 0.4 Å.", "With r²SCAN, VASP also relaxed the states that are stable or nearly so in a larger supercell, of 128 atoms whose images lie 16.0 Å apart, and corrected them likewise. That changed their energies by −0.01 eV at −1. DD-RSH-CAM wasn't run in that cell, and its energies at those charges are given the same changes.", "As the Fermi level rises through the gap, the defect's charge goes from 0 to −1. (0/−1) is shallow: no deeper state of its hole was found, and a hydrogen-like model with a calculated band mass of 0.41 free-electron masses binds it by roughly 0.031 eV. No positive state was found to be stable in the gap.", "Counting from the valence-band top, the study from r²SCAN's energies, in HSE06's gap of 1.4 eV, has (0/−1) shallow, about 0.031 eV from the valence-band top by a hydrogen-like model.", "At a charge of −1, it has 4 As at 2.29 Å, where Ga had 4 As at 2.45 Å.", "In DD-RSH-CAM some of the charge is in a band at a charge of 0, so that state is left out.", "The defect's own relaxation in DD-RSH-CAM gained 0.01 eV at −1.", "These further numbers aren't settled. A state at a charge of 0 isn't counted, since some of the charge is in a band. If it is counted, then by DD-RSH-CAM's own states, at 0 and −1, (0/−1) lies 0.18 eV above the valence-band top. The energy of so spread a hole depends on the cell. At its one k-point, the perfect crystal's highest filled level lies 0.14 eV below the valence-band top, and the hole gains up to 0.15 eV by exchange with itself.", "The remaining notes are on the crystal's structure and ground state.", "At its size, the gap in r²SCAN is typically 20 to 40% too narrow, by our tests, and can be under half the real one."]}, "run_times": {"this_property": ["Our DFT code, r²SCAN DFPT permittivity and Born charges with their ground state (2 atoms, 8×8×8 k-mesh, 8×8×8 k-mesh for the density and further k-points of its own for the field's response): 8 s on 4 vCPUs (Intel Xeon).", "Our DFT code, RPA@r²SCAN dielectric matrix at one q-point with its ground state (2 atoms, 2×2×2 k-mesh, 408 empty bands, 150 eV screening cutoff): 3 s on 4 vCPUs (Intel Xeon).", "Our DFT code, DD-RSH-CAM single point (2 atoms, 7×7×7 k-mesh): 7 s on 16 vCPUs (Intel Xeon).", "Our DFT code, DD-RSH-CAM's screened stand-in single point with band energies (2 atoms, 7×7×7 k-mesh, bands at 1 k-point): 9 s on 16 vCPUs (Intel Xeon).", "Our DFT code, r²SCAN single point (2 atoms, 6×6×6 k-mesh): 3 s on 4 vCPUs (AMD EPYC).", "Our DFT code, HSE06 single point with band energies (2 atoms, 7×7×7 k-mesh, bands at 1 k-point): 8 s on 16 vCPUs (AMD EPYC).", "Our DFT code, r²SCAN single point with band energies (2 atoms, 7×7×7 k-mesh, bands at 4 k-points): 4 s on 4 vCPUs (AMD EPYC).", "Our DFT code, r²SCAN DFPT Γ-point phonons, permittivity and Born charges with their ground state (2 atoms, 8×8×8 k-mesh, 8×8×8 k-mesh for the density and further k-points of its own for the field's response): 16 s on 4 vCPUs (Intel Xeon).", "pydefect, finite-size charge corrections, 7 runs: 2 to 3 s each on 4 vCPUs (AMD EPYC), summing to 20 s.", "Its runs, timed or not, include those on the perfect crystal, and the semilocal search for the defect's structures."]}}